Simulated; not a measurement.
{"property": "capture of carriers at a defect's level", "host": "α-quartz SiO₂", "formula": "SiO2", "space_group": "P3_221", "defect": "C on a site of O next to C on a site of O", "symbol": "C_O–C_O", "level": "(+2/+1)", "series": ["Capture at the levels of C_O–C_O in α-quartz SiO₂", "Capture at the (+2/+1) level of C_O in α-quartz SiO₂, alone and with a neighbouring defect"], "method": "Every value is calculated by DFT, and not measured, in our plane-wave PAW DFT code. Each is under its method's name: the screened hybrid HSE06; DD-r²SCAN, which is r²SCAN with a share of 1/ε∞ = 0.417 of unscreened exact exchange; the middle-range hybrid HISS; or plain r²SCAN, whose gap is too narrow. The cell has 144 sites, on r²SCAN's lattice, with one mean-value k-point and smooth cutoffs centred on 510 eV (HSE06 and HISS) and 540 eV (DD-r²SCAN and r²SCAN). Each charge's start came from a search of many sites, shapes and spins in r²SCAN and HSE06, on an earlier build. HSE06 relaxed those starts. To find two states that a downhill path joins, one charge's structure is then given the other charge and relaxed. Each method relaxed both states at those spins, and followed each along the line through the minima, with closed shells kept unpolarised. Lower electronic states were searched for at both minima's structures, and not at the other points. The points take a looser SCF tolerance than the default, which moved a test's energy by under 0.2 meV. Where the carrier leaves its orbital on the defect, the difference of the two curves is extended as a straight line. Levels have Kumagai and Oba's correction (Phys. Rev. B 89, 195205), and count from that method's own band edges. The ions beyond the cell are added, as a second vibration that a point charge displaces, to the relaxation energies, Huang–Rhys factors, light, barriers and cross-sections. Cross-sections follow Alkauskas, Yan and Van de Walle (Phys. Rev. B 90, 075202), on each method's anharmonic curves. All take HSE06's electron–phonon coupling with the bands within 26 meV of the edge, uncorrected for the cell's charge, and a point charge's Sommerfeld factor at HSE06's harmonic mean mass. That analysis is by our own code. There is no spin–orbit coupling, dispersion term, vibrational entropy or narrowing of the gap by vibrations.", "lab_check": {"result": "This kind missed most of the marks that were set before it was compared with measurements. Only its levels passed. The figures are HSE06's, mostly for Si, Ge and GaN, and no gate oxide or silicon nitride was checked.", "levels": "Passed in HSE06 and DD-r²SCAN, and missed in the other two. 55 of 57 were found, and missed by 0.13 eV on average (10% of the gap), and by up to 0.67. DD-r²SCAN's missed by 0.13, HISS's by 0.18 and r²SCAN's by 0.28. Differences within a host missed by 0.14 eV, which is 90% of their mean size, though those over 0.2 eV had the right sign in 93% of pairs. The only three in oxides (Ga₂O₃ and ZnO) were all about 0.4 eV too shallow (34 to 71% of their depth). HSE06's gaps of GaN and AlN are 8% too narrow, and the other hybrids' 5 to 16% too wide. Oxides' gaps may be further off.", "relaxation_energies": "Missed. 20 were too large by 0.17 eV on average (53% of the measured mean), as an offset and not a factor, and the other hybrids' were larger still. In GaN about 0.07 eV of that comes from how the measured ones are defined. Changes within a host were good to 28%, and those over 0.1 eV had the right sign in 96% of pairs. Ten phonon energies were 37% too low, largely as they leave out the ions beyond the cell.", "light": "Missed. All 16 energies were too low, by 0.45 eV on average (17%; DD-r²SCAN's missed by 12% and HISS's by 11%) and by up to 1.3 in ZnO, though changes over 0.2 eV within a host all had the right sign. Ten widths in GaN were within 11% on average, but their order was unreliable.", "cross_sections": "Missed badly. 30 of 44 got a value. The 16 that release under three times their relaxation energy were off by a median factor of 10, and by up to 10⁵. The other 14 were off by a median factor of about 6,000, and by up to 10¹⁰ or more, nearly all too low, as were all 7 at attractive centres.", "barriers": "Missed. The cross-sections' own had a value for only 11, which missed by 0.02 eV on average, or as much as their size. Of the 16 classical barriers on the curves, 8 were under 0.1 eV, and the rest were 0.12 to 2.3 eV. So a high barrier or a small cross-section here doesn't show that the real capture is slow."}, "known_error": "A random sample, of 69 levels of 25 defects, was repeated in HSE06 in a cell about twice as large, at one k-point. In gaps over 2 eV the levels moved by 0.3% of the gap on average, the relaxation energies by 1.5% of their mean and the barriers by 5% of theirs. In narrower gaps those were 1.3%, 7% and 27%, the last mostly in a few cases. Cross-sections typically moved under twofold, but at worst by over 10⁵ (in Ge). By the later, fuller set of those repeats, about one in nine distances between the minima, and one in seven Huang–Rhys factors, moved by 10% or more. Searching 26 crossings in all coordinates changed their barriers by about 20% of their mean, and lowered 5 by over 0.1 eV. In a small cell, VASP's HSE06 repeated 172 sums of the two relaxation energies to 0.3% of their mean in the wider gaps, and to 0.5% in the narrower. In one more it ended in another electronic state, and was 55% higher. A barrier that rests on an extended curve is rough. Searching 61 defects again, with three times the random moves, found a lower state at 7 of their 183 stable charges (4%).", "definitions": "Q is the mass-weighted distance along the straight line from the higher charge's minimum (x = 0) to the lower's (x = 1). A charge's relaxation energy is its energy at the other's structure above its own minimum. Its phonon energy is from the cell's curvature along Q about that minimum, and its Huang–Rhys factor counts the phonons in its relaxation. A barrier on the curves is the least classical energy at which the two states meet, with the carrier at its band's edge. Tunnelling or a crossing off the line can make a real activation energy far lower, and a repulsive centre's field adds to it. Marcus's is (released − λ)²/4λ, for the mean relaxation energy λ, where the two are within twofold. A capture is inverted if it releases more than the final charge's relaxation energy. Light's energies are vertical ones, between the level and that band's edge. They're given where they lie in the gap and both charges keep the carrier on the defect, and don't show that it glows. A width is at half height, for a Gaussian. It takes one vibration along the line for all those in the cell, and so is narrower than they would give wherever soft and stiff ones both take part. A cross-section is for direct capture by many phonons alone, into one final structure, and is the coefficient over √(3kT/m), with the density-of-states mass. It leaves out capture through excited or hydrogen-like states, other vibrations, Auger capture and light, so a real one can be far larger. The carrier is taken to be in its band, though many oxides trap holes by themselves. A host's atom between the sites, with an empty site beside it, has sometimes just swung aside by about 1 Å, with its bonds whole. A small v is a vacancy.", "notes_with_values_in_HSE06_unless_they_name_another_method": ["Some of these results are doubtful; see the notes after them."], "band_gap_eV": {"HSE06": 7.82, "DD-r²SCAN": 10.58, "HISS": 8.97, "r²SCAN": 6.61}, "level_above_valence_band_eV": {"HSE06": 2.16, "DD-r²SCAN": 3.7, "HISS": 2.79, "r²SCAN": 1.3}, "distance_between_the_minima_u½Å": {"HSE06": 8.9, "DD-r²SCAN": 9.65, "HISS": 9.47, "r²SCAN": 8.77}, "longest_move_of_an_atom_Å": {"HSE06": 1.05, "DD-r²SCAN": 1.08, "HISS": 1.07, "r²SCAN": 1.04}, "part_of_each_relaxation_energy_from_ions_beyond_the_cell_eV": 0.33, "states": [{"charge": 2, "net_spin_μB": 0, "structure_in_HSE06": "One Si lies between the sites, with 3 O at 1.56 to 1.79 Å and 1 C at 1.93 Å. One C lies 0.65 Å from a 2-fold site of O, with 1 C at 1.25 Å and 1 Si at 1.97 Å. One C lies 0.82 Å from a 2-fold site of O, with 1 C at 1.25 Å and 2 Si at 1.93 to 1.97 Å. A 4-fold site of Si is empty, 1.33 Å from the Si, 1.32 Å from the C and 1.10 Å from the C.", "relaxation_energy_eV": {"HSE06": 2.07, "DD-r²SCAN": 2.26, "HISS": 2.26, "r²SCAN": 1.84}, "phonon_energy_meV": {"HSE06": 46, "DD-r²SCAN": 47, "HISS": 46, "r²SCAN": 45}, "Huang_Rhys_factor": {"HSE06": 40.0, "DD-r²SCAN": 44.0, "HISS": 44.0, "r²SCAN": 36.0}}, {"charge": 1, "net_spin_μB": 1, "structure_in_HSE06": "One C lies 0.40 Å from a 2-fold site of O, with 1 C at 1.30 Å and 2 Si at 1.87 to 1.88 Å. One C lies between the sites, with 1 C at 1.30 Å and 2 Si at 1.83 to 1.88 Å. A 2-fold site of O is empty, 2.30 Å from the C and 1.12 Å from the C. Those two atoms are 1.30 Å apart.", "relaxation_energy_eV": {"HSE06": 1.36, "DD-r²SCAN": 1.44, "HISS": 1.4, "r²SCAN": 1.31}, "phonon_energy_meV": {"HSE06": 26, "DD-r²SCAN": 25, "HISS": 25, "r²SCAN": 26}, "Huang_Rhys_factor": {"HSE06": 42.0, "DD-r²SCAN": 47.0, "HISS": 45.0, "r²SCAN": 40.0}}], "electron_capture": {"reaction": "C_O–C_O(+2) + e⁻ → C_O–C_O(+1)", "centre": "attractive", "energy_released_eV": {"HSE06": 5.67, "DD-r²SCAN": 6.88, "HISS": 6.19, "r²SCAN": 5.3}, "barrier_on_the_curves_eV": {"HSE06": "over 2.5", "DD-r²SCAN": "over 2.5", "HISS": "over 2.5", "r²SCAN": "over 2.5"}, "Marcus's_barrier_eV": {"HSE06": 2.28, "DD-r²SCAN": "over 2.5", "HISS": "over 2.5", "r²SCAN": 2.21}, "emitted_light_eV": {"HSE06": 4.31, "DD-r²SCAN": 5.43, "HISS": 4.78, "r²SCAN": 4.0}, "its_width_at_0_K_eV": {"HSE06": 0.5, "DD-r²SCAN": 0.5, "HISS": 0.5, "r²SCAN": 0.5}, "absorbed_light_that_frees_the_carrier_eV": {"HSE06": 7.74, "DD-r²SCAN": 9.14, "HISS": 8.45}, "doubts_on_the_cross_section": "In HSE06 the capture releases over three times its relaxation energy, where one vibration gives far too little, and other routes usually take over. The coupling along the line is very weak, as it is where symmetry forbids it, so other vibrations, or a band just past the edge, may carry the capture. An attractive centre often captures much faster through its hydrogen-like states.", "direct_multiphonon_cross_section_at_300_K_cm²": {"HSE06": "under 1e-24", "DD-r²SCAN": "under 1e-24", "HISS": "under 1e-24", "r²SCAN": "under 1e-24"}, "in_HSE06": {"coupling_eV_per_u½Å": 0.002, "coupling_taken_at": "C_O–C_O(+1)", "Sommerfeld_factor_at_300_K": 51.0}}, "hole_capture": {"reaction": "C_O–C_O(+1) + h⁺ → C_O–C_O(+2)", "centre": "repulsive", "energy_released_eV": {"HSE06": 2.16, "DD-r²SCAN": 3.7, "HISS": 2.79, "r²SCAN": 1.3}, "barrier_on_the_curves_eV": {"HSE06": 0.0}, "Marcus's_barrier_eV": {"HSE06": 0.03, "DD-r²SCAN": 0.46, "HISS": 0.12, "r²SCAN": 0.01}, "emitted_light_eV": {"HSE06": 0.09, "DD-r²SCAN": 1.44, "HISS": 0.53}, "its_width_at_0_K_eV": {"DD-r²SCAN": 0.52}, "absorbed_light_that_frees_the_carrier_eV": {"HSE06": 3.52, "DD-r²SCAN": 5.15, "HISS": 4.19, "r²SCAN": 2.61}, "no_cross_section": "No usable electron–phonon coupling was obtained."}, "agreement_between_methods": {"the_level_lies": {"in the gap's lower half": "HSE06, DD-r²SCAN, HISS and r²SCAN"}, "the_lower_barrier_on_the_curves_is": {"the hole's": "HSE06, DD-r²SCAN, HISS and r²SCAN"}, "the_electron's_capture_is": {"inverted": "HSE06, DD-r²SCAN, HISS and r²SCAN"}, "the_hole's_capture_is": {"inverted": "HSE06, DD-r²SCAN and HISS", "not inverted": "r²SCAN"}, "range_of_λ_among_the_hybrids_as_percent_of_its_mean": 8}, "atoms_in_HSE06": {"orbital_that_takes_the_carrier": "By Löwdin's projections at x = 0.44 and one k-point, which can make like atoms differ, it has 50% on C1 (mostly p), 20% on Si1 (mostly p), 8% on C2 (mostly p) and 5% on Si3 (mostly s), and 0% on the half of the atoms that is furthest from the defect.", "bonds_and_near_distances_that_change_most_Å_from_+2_to_+1": ["Si1–O3 1.785 → 3.273", "Si1–C1 2.626 → 1.871", "Si4–O3 1.834 → 1.626", "Si5–O3 1.802 → 1.624", "Si1–C2 1.927 → 1.825", "Si2–C1 1.967 → 1.880"], "columns": "atom | place at x = 0, in Å from the defect's middle | move to x = 1, in Å | moments at x = 0 and 1, in μB | Bader charges likewise", "nearest_atoms": ["C1 | -0.73 0.16 -0.97 | -0.17 0.21 -0.07 | 0.00 0.29 | -0.64 -1.08", "C2 | 0.46 0.05 -0.59 | -0.07 0.18 -0.39 | 0.00 0.20 | -0.86 -1.12", "Si1 | 0.51 -0.27 1.31 | -0.81 0.27 -0.61 | 0.00 0.23 | 3.23 3.11", "O1 | -0.46 -1.49 1.44 | -0.23 0.05 -0.25 | 0.00 0.04 | -1.66 -1.66", "O2 | 0.05 1.14 1.86 | -0.22 0.02 -0.12 | 0.00 0.04 | -1.65 -1.66", "O3 | 1.98 -0.58 2.27 | 0.25 -0.15 0.36 | 0.00 0.00 | -1.69 -1.68", "Si2 | -2.60 0.18 -1.59 | -0.09 0.10 -0.04 | 0.00 0.05 | 3.29 3.28", "Si3 | 2.10 0.36 -1.63 | 0.00 0.06 -0.10 | 0.00 0.06 | 3.28 3.28", "Si4 | 2.17 0.42 3.79 | 0.07 -0.10 0.08 | 0.00 0.00 | 3.32 3.35", "Si5 | 3.15 -1.91 1.92 | 0.02 -0.02 0.14 | 0.00 0.00 | 3.33 3.35"]}, "curves_in_HSE06": {"columns": "x | Q in u½Å | the cell's energy in eV above its own minimum, of C_O–C_O(+2) | of C_O–C_O(+1). Brackets mark a point that the curve leaves out, as one charge's electrons are changing their state there or before it, and a dash one that wasn't obtained.", "points": ["-0.27 | -2.43 | 2.679 | 4.428", "-0.22 | -1.96 | 1.460 | 3.071", "-0.16 | -1.42 | 0.625 | 2.076", "-0.12 | -1.10 | 0.334 | 1.689", "0.00 | 0.00 | 0.000 | 1.026", "0.11 | 0.99 | 0.134 | 0.860", "0.22 | 1.98 | 0.396 | 0.818", "0.33 | 2.97 | 0.667 | 0.783", "0.44 | 3.96 | 0.896 | 0.710", "0.56 | 4.95 | 1.076 | 0.585", "0.67 | 5.94 | 1.218 | 0.414", "0.78 | 6.93 | 1.350 | 0.226", "0.89 | 7.91 | 1.509 | 0.068", "1.00 | 8.90 | 1.738 | 0.000", "1.17 | 10.39 | 2.328 | 0.220", "1.27 | 11.29 | 2.907 | 0.633", "1.38 | 12.29 | 3.839 | 1.434", "1.49 | 13.27 | 5.116 | 2.635"]}, "host_crystal": {"primitive_cell_Å": ["4.9192 0.0000 0.0000", "-2.4596 4.2602 0.0000", "0.0000 0.0000 5.4160"], "supercell_matrix": [[-2, 1, 0], [-2, -3, 0], [2, 1, 2]], "nearest_image_Å": 13, "means_over_directions_in_r²SCAN": {"optical_permittivity": 2.4, "static_permittivity": 4.5, "mean_longitudinal_optical_phonon_meV": 124}, "masses_of_one_band_and_valley_in_HSE06": {"electron": {"density_of_states": 0.49, "harmonic_mean": 0.49}, "hole": {"density_of_states": 4.2, "harmonic_mean": 3.0}}}, "notes_on_the_results": {"notes_with_values_in_HSE06_unless_they_name_another_method": ["The search for starts, in HSE06 or r²SCAN, met a state a little under its own lowest C_O–C_O(+2), at this charge or another, in which the host had rearranged further or another defect had formed. That state wasn't taken as a start.", "In C_O–C_O(+1), C has left its site.", "C_O–C_O(+1) is never the lowest charge (a negative U), by at least 0.07 eV: +2 and 0 are equal at 2.08 eV from the valence band's edge.", "When the lowest C_O–C_O(+2) was given an electron, it relaxed to a state 0.21 eV above the lowest C_O–C_O(+1).", "In HSE06, DD-r²SCAN, HISS and r²SCAN an atom moves by over 0.6 Å, so one straight vibration describes the change only roughly.", "A level that involves a strongly relaxed state can depend on the cell. "]}, "run_times": ["HSE06 relaxation and search for lower electronic states in our DFT code, 4 runs (144 atoms): 19 to 26 s each on one H100.", "HSE06 in our DFT code: both charges' relaxations, the points of both curves, and the searches for lower electronic states (144 atoms): 160 s on one H100.", "HSE06 relaxation of the perfect supercell, and band edges in the primitive cell, in our DFT code (144 atoms): 15 s on one H200.", "HSE06 electron–phonon couplings with the band edges in our DFT code (144 atoms): 119 s on one H100.", "DD-r²SCAN in our DFT code: both charges' relaxations, the points of both curves, and the searches for lower electronic states (144 atoms): 215 s on one H100.", "DD-r²SCAN relaxation of the perfect supercell, and band edges in the primitive cell, in our DFT code (144 atoms): 14 s on one H200.", "HISS in our DFT code: both charges' relaxations, the points of both curves, and the searches for lower electronic states (144 atoms): 191 s on one H100.", "HISS relaxation of the perfect supercell, and band edges in the primitive cell, in our DFT code (144 atoms): 24 s on one H200.", "r²SCAN in our DFT code: both charges' relaxations, the points of both curves, and the searches for lower electronic states (144 atoms): 728 s on 32 vCPUs (AMD EPYC 9755).", "r²SCAN relaxation of the perfect supercell, and band edges in the primitive cell, in our DFT code (144 atoms): 10 s on 32 vCPUs (AMD EPYC)."]}